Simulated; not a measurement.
{"formula": "Zr4CoPt", "space_group": "I422", "property": "magnetic ground state among collinear orders", "method": {"name": "r²SCAN", "program": "dft", "known_error": "On metals of V to Ni other than oxides and halides in our tests, it told rightly whether a magnet has a net moment or is an antiferromagnet in 82 of 96, made strong magnets' net moments 14% too large on average, and gave moments to 13 of 22 that have no magnetic order. Its competing phases and elements may have used any of our builds. Put on one zero, their energies agreed within 0.13 meV per atom in nine of ten, but about one magnetic run in fifty ended in another state."}, "notes": ["The moments are spins alone, and a site's is that within a sphere whose radius is about 0.4 of its atom's shortest bond.", "The values with spin–orbit coupling rest on a further run, with no atom moved and the spins started along c. All the others leave it out.", "r²SCAN puts the magnetic metals Cr, Fe and Co too low in energy beside many of their compounds, so one that has been made can seem unstable, most of all where that element is among its competing phases.", "Plain r²SCAN's moments in the antiferromagnetic metals that we tested were about right where the measured ones are large, but 1 to 2 μB too high where those are about 2 μB or less. Plain r²SCAN also gives moments, small or large, to many metals that have no magnetic order."], "caution": "Some of these results are doubtful; see the notes after them.", "values": {"magnetic_order": "antiferromagnetic", "kind_of_order_is_decided_in_this_method": true, "net_moment_μB_per_formula_unit": 0.0, "site_moments_μB": {"Co": [0.92, -0.92]}, "with_spin_orbit": {"sizes_of_spin_moments_μB": {"Co": 0.9}}, "without_it_on_the_same_k_points": {"sizes_of_spin_moments_μB": {"Co": 0.92}}, "list_of_orders": [{"order": "spins opposed in half of the Co–Co pairs at 5.37 Å, all at 5.48 Å and all at 6.53 Å", "energy_meV_per_magnetic_atom": -11.3}, {"order": "the ground state's order (spins opposed in all of the Co–Co pairs at 5.37 Å, none at 5.48 Å and none at 6.53 Å)", "energy_meV_per_magnetic_atom": -11.1}, {"order": "spins opposed in half of the Co–Co pairs at 5.37 Å, all at 5.48 Å and none at 6.53 Å", "energy_meV_per_magnetic_atom": -10.9}, {"order": "spins opposed in half of the Co–Co pairs at 5.37 Å, all at 5.48 Å and half at 6.53 Å", "energy_meV_per_magnetic_atom": -3.6}, {"order": "parallel spins", "energy_meV_per_magnetic_atom": 0}]}, "structure": {"cell": {"a": 6.53, "c": 5.469}, "sites": [["Zr", "8j", 0.1647, 0.6647, 0.25], ["Co", "2a", 0, 0, 0], ["Pt", "2b", 0, 0, 0.5]], "relaxed_in": "r²SCAN", "starting_structure": "a calculated one, made by putting other elements into a structure from the Materials Project or the Crystallography Open Database and relaxing it with the learned potential PET-OMat"}, "ground_state": {"method": "r²SCAN", "program": "dft", "energy_above_hull_meV_per_atom": 42}, "notes_on_the_results": {"notes": ["By their coarse meshes of k-points, the list's energies can be several meV off.", "Another structure of this formula, one from Alexandria in space group P4/mcc, lies 10 meV per atom below the crystal.", "Spins are opposed in all of the Co–Co pairs at 5.37 Å and in none at 5.47 Å. The spins form alternating (100) layers, 3.3 Å apart.", "This is the lowest state found from seven collinear starts. The list's distances and energies, per Co, are from rougher runs with fewer k-points, on the structure relaxed from parallel spins. With the two compared states relaxed and with the full k-points, this state lies 9.8 meV per Co below parallel spins. The order that is lowest in the list has no final run to set against this one, so the pattern of the opposed spins is in doubt. The list leaves out further states, from −2.7 up."]}}